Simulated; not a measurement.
{"formula": "La2Pt4CuSn3", "space_group": "P-4m2", "property": "Mössbauer parameters", "of": {"nucleus": "119Sn"}, "method": {"name": "r²SCAN", "program": "dft", "known_error": "In our tests its isomer shifts missed 27 measured ones by 0.12 mm/s on average, and its splittings were typically a quarter off, and too large for tin(II)."}, "notes": ["The parameters are for atoms at rest. Velocities are for the γ ray of 23.87 keV. The splitting has the sign of eQVzz, for the excited level's tabulated quadrupole moment Q of −132 mb (Stone, IAEA, INDC(NDS)-0833, 2021). A site's number counts its element's sites in the structure's order.", "The isomer shift is against CaSnO₃ or SnO₂, from the density at the nucleus by a straight line that is fitted to the measured shifts of 27 sites. How well it ranks similar crystals hasn't been tested.", "Spin–orbit coupling is left out, which can move the gradients at and beside Pt and Sn. In our tests it moved some heavy elements' by next to nothing, and Bi's in Bi₂Se₃ by over half."], "structure": {"cell": {"a": 4.524, "c": 10.635}, "sites": [["La", "2g", 0, 0.5, 0.2601], ["Pt", "1a", 0, 0, 0], ["Pt", "1b", 0.5, 0.5, 0], ["Pt", "2g", 0, 0.5, 0.6247], ["Cu", "1c", 0.5, 0.5, 0.5], ["Sn", "1d", 0, 0, 0.5], ["Sn", "2g", 0, 0.5, 0.8684]], "relaxed_in": "r²SCAN", "starting_structure": "a calculated one from the Alexandria database"}, "values": {"sites": {"Sn1": {"isomer_shift_mm_per_s": 1.6, "quadrupole_splitting_mm_per_s": 0.12, "Vzz_1e21_V_per_m2": -1.47, "asymmetry": 0, "Vzz_axis": "along c"}, "Sn2": {"isomer_shift_mm_per_s": 1.55, "quadrupole_splitting_mm_per_s": 0.26, "Vzz_1e21_V_per_m2": -3.08, "asymmetry": 0.38, "Vzz_axis": "along c (towards a neighbouring Pt)"}}, "mean_isomer_shift_mm_per_s": 1.57}, "ground_state": {"method": "r²SCAN", "program": "dft", "energy_above_hull_meV_per_atom": 54, "magnetic_order": "none"}, "notes_on_the_results": {"notes": ["By Löwdin's projections, Sn1's valence shell holds 1.40 s and 3.07 p electrons, of which the p orbital along the axis of Vzz holds 1.00 electrons, and the two across it 1.03 each on average; Sn2's valence shell holds 1.39 s and 2.88 p electrons, of which the p orbital along the axis of Vzz holds 0.95 electrons, and the two across it 0.97 each on average. These counts move charge from anions to cations, so they compare only between sites with like neighbours, and to about 0.03 electron. In our tests an imbalance of under 0.2 electron followed the gradient poorly. In a few test crystals an s electron was worth about +3.6 mm/s of shift, and a p electron −0.4."]}, "run_times": {"this_property": ["r²SCAN single point with electric field gradients (10 atoms, 1,800 k-points): 34 s on 16 vCPUs (AMD EPYC).", "r²SCAN single point with electric field gradients (10 atoms, 800 k-points): 60 s on 4 vCPUs (AMD EPYC).", "r²SCAN single point (10 atoms, 384 k-points): 56 s on 4 vCPUs (AMD EPYC).", "Together these used 17 vCPU-minutes."]}}